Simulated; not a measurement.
{"property": "capture of carriers at a defect's level", "host": "monoclinic HfO₂", "formula": "HfO2", "space_group": "P2_1/c", "defect": "Ti on a site of Hf next to Y on a site of Hf", "symbol": "Ti_Hf–Y_Hf", "level": "(-1/-2)", "series": ["Capture at the levels of Ti_Hf–Y_Hf in monoclinic HfO₂", "Capture at the (-1/-2) level of Ti_Hf in monoclinic HfO₂, alone and with a neighbouring defect", "Capture at the (-1/-2) level of Y_Hf in monoclinic HfO₂, alone and with a neighbouring defect"], "method": "Every value is calculated by DFT, and not measured, in our plane-wave PAW DFT code. Each is under its method's name: the screened hybrid HSE06; DD-r²SCAN, which is r²SCAN with a share of 1/ε∞ = 0.22 of unscreened exact exchange; the middle-range hybrid HISS; or plain r²SCAN, whose gap is too narrow. The cell has 144 sites, on r²SCAN's lattice, with one mean-value k-point and smooth cutoffs centred on 510 eV (HSE06 and HISS) and 540 eV (DD-r²SCAN and r²SCAN). Each charge's start came from a search of many sites, shapes and spins in r²SCAN and HSE06, on an earlier build. HSE06 relaxed those starts. To find two states that a downhill path joins, one charge's structure is then given the other charge and relaxed. Each method relaxed both states at those spins, and followed each along the line through the minima, with closed shells kept unpolarised. Lower electronic states were searched for at both minima's structures, and not at the other points. The points take a looser SCF tolerance than the default, which moved a test's energy by under 0.2 meV. Where the carrier leaves its orbital on the defect, the difference of the two curves is extended as a straight line. Levels have Kumagai and Oba's correction (Phys. Rev. B 89, 195205), and count from that method's own band edges. The ions beyond the cell are added, as a second vibration that a point charge displaces, to the relaxation energies, Huang–Rhys factors, light, barriers and cross-sections. Cross-sections follow Alkauskas, Yan and Van de Walle (Phys. Rev. B 90, 075202), on each method's anharmonic curves. All take HSE06's electron–phonon coupling with the bands within 26 meV of the edge, uncorrected for the cell's charge, and a point charge's Sommerfeld factor at HSE06's harmonic mean mass. That analysis is by our own code. There is no spin–orbit coupling, dispersion term, vibrational entropy or narrowing of the gap by vibrations.", "lab_check": {"result": "This kind missed most of the marks that were set before it was compared with measurements. Only its levels passed. The figures are HSE06's, mostly for Si, Ge and GaN, and no gate oxide or silicon nitride was checked.", "levels": "Passed in HSE06 and DD-r²SCAN, and missed in the other two. 55 of 57 were found, and missed by 0.13 eV on average (10% of the gap), and by up to 0.67. DD-r²SCAN's missed by 0.13, HISS's by 0.18 and r²SCAN's by 0.28. Differences within a host missed by 0.14 eV, which is 90% of their mean size, though those over 0.2 eV had the right sign in 93% of pairs. The only three in oxides (Ga₂O₃ and ZnO) were all about 0.4 eV too shallow (34 to 71% of their depth). HSE06's gaps of GaN and AlN are 8% too narrow, and the other hybrids' 5 to 16% too wide. Oxides' gaps may be further off.", "relaxation_energies": "Missed. 20 were too large by 0.17 eV on average (53% of the measured mean), as an offset and not a factor, and the other hybrids' were larger still. In GaN about 0.07 eV of that comes from how the measured ones are defined. Changes within a host were good to 28%, and those over 0.1 eV had the right sign in 96% of pairs. Ten phonon energies were 37% too low, largely as they leave out the ions beyond the cell.", "light": "Missed. All 16 energies were too low, by 0.45 eV on average (17%; DD-r²SCAN's missed by 12% and HISS's by 11%) and by up to 1.3 in ZnO, though changes over 0.2 eV within a host all had the right sign. Ten widths in GaN were within 11% on average, but their order was unreliable.", "cross_sections": "Missed badly. 30 of 44 got a value. The 16 that release under three times their relaxation energy were off by a median factor of 10, and by up to 10⁵. The other 14 were off by a median factor of about 6,000, and by up to 10¹⁰ or more, nearly all too low, as were all 7 at attractive centres.", "barriers": "Missed. The cross-sections' own had a value for only 11, which missed by 0.02 eV on average, or as much as their size. Of the 16 classical barriers on the curves, 8 were under 0.1 eV, and the rest were 0.12 to 2.3 eV. So a high barrier or a small cross-section here doesn't show that the real capture is slow."}, "known_error": "A random sample, of 69 levels of 25 defects, was repeated in HSE06 in a cell about twice as large, at one k-point. In gaps over 2 eV the levels moved by 0.3% of the gap on average, the relaxation energies by 1.5% of their mean and the barriers by 5% of theirs. In narrower gaps those were 1.3%, 7% and 27%, the last mostly in a few cases. Cross-sections typically moved under twofold, but at worst by over 10⁵ (in Ge). By the later, fuller set of those repeats, about one in nine distances between the minima, and one in seven Huang–Rhys factors, moved by 10% or more. Searching 26 crossings in all coordinates changed their barriers by about 20% of their mean, and lowered 5 by over 0.1 eV. In a small cell, VASP's HSE06 repeated 172 sums of the two relaxation energies to 0.3% of their mean in the wider gaps, and to 0.5% in the narrower. In one more it ended in another electronic state, and was 55% higher. A barrier that rests on an extended curve is rough. Searching 61 defects again, with three times the random moves, found a lower state at 7 of their 183 stable charges (4%).", "definitions": "Q is the mass-weighted distance along the straight line from the higher charge's minimum (x = 0) to the lower's (x = 1). A charge's relaxation energy is its energy at the other's structure above its own minimum. Its phonon energy is from the cell's curvature along Q about that minimum, and its Huang–Rhys factor counts the phonons in its relaxation. A barrier on the curves is the least classical energy at which the two states meet, with the carrier at its band's edge. Tunnelling or a crossing off the line can make a real activation energy far lower, and a repulsive centre's field adds to it. Marcus's is (released − λ)²/4λ, for the mean relaxation energy λ, where the two are within twofold. A capture is inverted if it releases more than the final charge's relaxation energy. Light's energies are vertical ones, between the level and that band's edge. They're given where they lie in the gap and both charges keep the carrier on the defect, and don't show that it glows. A width is at half height, for a Gaussian. It takes one vibration along the line for all those in the cell, and so is narrower than they would give wherever soft and stiff ones both take part. A cross-section is for direct capture by many phonons alone, into one final structure, and is the coefficient over √(3kT/m), with the density-of-states mass. It leaves out capture through excited or hydrogen-like states, other vibrations, Auger capture and light, so a real one can be far larger. The carrier is taken to be in its band, though many oxides trap holes by themselves. A host's atom between the sites, with an empty site beside it, has sometimes just swung aside by about 1 Å, with its bonds whole. A small v is a vacancy.", "notes_with_values_in_HSE06_unless_they_name_another_method": ["In this host HSE06 traps a hole with no defect, about 0.11 eV from its band's edge. So a defect binds one only by as much as its level is deeper than that.", "Some of these results are doubtful; see the notes after them."], "band_gap_eV": {"HSE06": 5.72, "DD-r²SCAN": 6.58, "HISS": 6.58, "r²SCAN": 4.59}, "level_above_valence_band_eV": {"HSE06": 4.07, "DD-r²SCAN": 4.39, "HISS": 4.27, "r²SCAN": 3.62}, "distance_between_the_minima_u½Å": {"HSE06": 1.64, "DD-r²SCAN": 1.71, "HISS": 1.77, "r²SCAN": 1.47}, "longest_move_of_an_atom_Å": {"HSE06": 0.13, "DD-r²SCAN": 0.14, "HISS": 0.14, "r²SCAN": 0.13}, "part_of_each_relaxation_energy_from_ions_beyond_the_cell_eV": 0.28, "states": [{"charge": -1, "net_spin_μB": 0, "structure_in_HSE06": "One Ti lies on a 7-fold site of Hf, with 7 O at 1.80 to 2.50 Å. One Y lies on a 7-fold site of Hf, with 7 O at 2.16 to 2.35 Å. Those two atoms are 3.80 Å apart.", "relaxation_energy_eV": {"HSE06": 1.03, "DD-r²SCAN": 1.07, "HISS": 1.14, "r²SCAN": 0.91}, "phonon_energy_meV": {"HSE06": 50, "DD-r²SCAN": 50, "HISS": 51, "r²SCAN": 51}, "Huang_Rhys_factor": {"HSE06": 18.0, "DD-r²SCAN": 19.0, "HISS": 20.0, "r²SCAN": 16.0}}, {"charge": -2, "net_spin_μB": 1, "structure_in_HSE06": "One Ti lies on a 7-fold site of Hf, with 7 O at 1.93 to 2.43 Å. One Y lies on a 7-fold site of Hf, with 7 O at 2.16 to 2.37 Å. Those two atoms are 3.83 Å apart.", "relaxation_energy_eV": {"HSE06": 1.08, "DD-r²SCAN": 1.13, "HISS": 1.21, "r²SCAN": 0.89}, "phonon_energy_meV": {"HSE06": 49, "DD-r²SCAN": 48, "HISS": 48, "r²SCAN": 49}, "Huang_Rhys_factor": {"HSE06": 20.0, "DD-r²SCAN": 21.0, "HISS": 23.0, "r²SCAN": 16.0}}], "electron_capture": {"reaction": "Ti_Hf–Y_Hf(-1) + e⁻ → Ti_Hf–Y_Hf(-2)", "centre": "repulsive", "energy_released_eV": {"HSE06": 1.65, "DD-r²SCAN": 2.19, "HISS": 2.31, "r²SCAN": 0.97}, "barrier_rests_on_an_extended_curve_in": "DD-r²SCAN and r²SCAN", "barrier_on_the_curves_eV": {"HSE06": 0.08, "r²SCAN": 0.0}, "Marcus's_barrier_eV": {"HSE06": 0.08, "DD-r²SCAN": 0.27, "HISS": 0.27, "r²SCAN": 0.0}, "emitted_light_eV": {"HSE06": 0.57, "DD-r²SCAN": 1.06, "HISS": 1.1, "r²SCAN": 0.07}, "its_width_at_0_K_eV": {"DD-r²SCAN": 0.61, "HISS": 0.63}, "absorbed_light_that_frees_the_carrier_eV": {"HSE06": 2.68, "DD-r²SCAN": 3.27, "HISS": 3.45, "r²SCAN": 1.88}, "direct_multiphonon_cross_section_at_300_K_cm²": {"HSE06": 2.3e-17, "DD-r²SCAN": 6.3e-19, "HISS": 6.8e-19, "r²SCAN": 1.1e-16}, "its_range_among_the_hybrids_in_decades": 1.6, "in_HSE06": {"coupling_eV_per_u½Å": 0.044, "coupling_taken_at": "Ti_Hf–Y_Hf(-2)", "Sommerfeld_factor_at_300_K": 0.009, "coefficient_at_300_K_cm³_per_s": 2.1e-10, "cross_section_cm²": {"150 K": 4.4e-18, "450 K": 5.5e-17}, "its_activation_energy_near_300_K_eV": 0.06}}, "hole_capture": {"reaction": "Ti_Hf–Y_Hf(-2) + h⁺ → Ti_Hf–Y_Hf(-1)", "centre": "attractive", "energy_released_eV": {"HSE06": 4.07, "DD-r²SCAN": 4.39, "HISS": 4.27, "r²SCAN": 3.62}, "barrier_rests_on_an_extended_curve_in": "HISS", "barrier_on_the_curves_eV": {"HSE06": "over 2.5", "DD-r²SCAN": "over 2.5", "HISS": "over 2.5"}, "Marcus's_barrier_eV": {"HSE06": 2.15, "DD-r²SCAN": 2.45, "HISS": 2.04, "r²SCAN": 2.04}, "emitted_light_eV": {"HSE06": 3.04, "DD-r²SCAN": 3.31, "HISS": 3.13, "r²SCAN": 2.71}, "its_width_at_0_K_eV": {"HSE06": 0.56, "DD-r²SCAN": 0.57, "HISS": 0.58, "r²SCAN": 0.54}, "absorbed_light_that_frees_the_carrier_eV": {"HSE06": 5.15, "DD-r²SCAN": 5.52, "HISS": 5.48, "r²SCAN": 4.51}, "doubts_on_the_cross_section": "In HSE06 the capture releases over three times its relaxation energy, where one vibration gives far too little, and other routes usually take over. The coupling along the line is very weak, as it is where symmetry forbids it, so other vibrations, or a band just past the edge, may carry the capture. An attractive centre often captures much faster through its hydrogen-like states.", "direct_multiphonon_cross_section_at_300_K_cm²": {"HSE06": "under 1e-24", "DD-r²SCAN": "under 1e-24", "HISS": "under 1e-24", "r²SCAN": "under 1e-24"}, "in_HSE06": {"coupling_eV_per_u½Å": 0.0004, "coupling_taken_at": "Ti_Hf–Y_Hf(-1)", "Sommerfeld_factor_at_300_K": 30.0}}, "agreement_between_methods": {"the_level_lies": {"in the gap's upper half": "HSE06, DD-r²SCAN, HISS and r²SCAN"}, "the_lower_barrier_on_the_curves_is": {"the electron's": "HSE06, DD-r²SCAN, HISS and r²SCAN"}, "the_electron's_capture_is": {"inverted": "HSE06, DD-r²SCAN, HISS and r²SCAN"}, "the_hole's_capture_is": {"inverted": "HSE06, DD-r²SCAN, HISS and r²SCAN"}, "range_of_λ_among_the_hybrids_as_percent_of_its_mean": 11}, "atoms_in_HSE06": {"orbital_that_takes_the_carrier": "By Löwdin's projections at x = 0.5 and one k-point, which can make like atoms differ, it has 84% on Ti1 (mostly d), and 1% on the half of the atoms that is furthest from the defect.", "bonds_and_near_distances_that_change_most_Å_from_-1_to_-2": ["O1–Ti1 1.798 → 1.932", "O2–Ti1 1.904 → 2.029", "O4–Hf2 2.318 → 2.202", "O4–Ti1 2.079 → 2.189", "Hf1–O1 2.157 → 2.048", "O1–Y1 2.246 → 2.166"], "columns": "atom | place at x = 0, in Å from the defect's middle | move to x = 1, in Å | moments at x = 0 and 1, in μB | Bader charges likewise", "nearest_atoms": ["Ti1 | 1.39 -1.27 -0.23 | 0.07 0.00 0.00 | 0.00 0.87 | 2.42 2.09", "Y1 | -1.39 1.27 0.23 | 0.02 -0.01 0.00 | 0.00 0.00 | 2.26 2.25", "O1 | 0.48 0.07 0.55 | 0.00 0.13 0.02 | 0.00 0.01 | -1.26 -1.35", "O2 | -0.17 -2.35 -0.47 | -0.05 -0.04 -0.01 | 0.00 0.01 | -1.30 -1.35", "O3 | 0.74 -0.63 -2.03 | -0.01 0.03 -0.05 | 0.00 0.01 | -1.32 -1.35", "O4 | 2.10 -2.64 1.16 | 0.02 -0.10 0.09 | 0.00 0.02 | -1.39 -1.41", "O5 | 2.98 -0.20 -1.11 | 0.08 0.05 -0.06 | 0.00 0.01 | -1.39 -1.41", "O6 | -0.20 2.91 -0.51 | -0.02 0.03 0.01 | 0.00 0.00 | -1.37 -1.37", "O7 | -2.12 -0.24 -1.23 | -0.01 0.01 0.00 | 0.00 0.00 | -1.42 -1.42", "O8 | -0.60 1.99 2.21 | -0.02 0.01 0.03 | 0.00 0.00 | -1.37 -1.37", "O9 | 2.57 -2.83 -1.40 | 0.01 -0.01 0.00 | 0.00 0.01 | -1.39 -1.40", "O10 | -3.03 2.48 1.29 | -0.01 0.01 0.00 | 0.00 0.00 | -1.42 -1.42", "O11 | -2.57 -0.29 1.48 | -0.01 0.00 0.00 | 0.00 0.00 | -1.41 -1.41", "O12 | -2.58 2.40 -1.44 | 0.00 0.00 -0.01 | 0.00 0.00 | -1.42 -1.42", "Hf1 | 1.09 0.87 2.45 | -0.03 -0.01 -0.04 | 0.00 0.01 | 2.76 2.75", "Hf2 | 1.04 -4.27 2.42 | 0.01 0.00 0.00 | 0.00 0.00 | 2.76 2.77"]}, "curves_in_HSE06": {"columns": "x | Q in u½Å | the cell's energy in eV above its own minimum, of Ti_Hf–Y_Hf(-1) | of Ti_Hf–Y_Hf(-2). Brackets mark a point that the curve leaves out, as one charge's electrons are changing their state there or before it, and a dash one that wasn't obtained.", "points": ["-1.62 | -2.67 | 2.624 | –", "-1.23 | -2.01 | 1.421 | –", "-0.83 | -1.36 | 0.618 | (2.544)", "-0.42 | -0.69 | 0.152 | 1.632", "0.00 | 0.00 | 0.000 | 0.794", "0.25 | 0.41 | 0.050 | 0.441", "0.50 | 0.82 | 0.195 | 0.194", "0.75 | 1.23 | 0.429 | 0.048", "1.00 | 1.64 | 0.747 | 0.000", "1.43 | 2.34 | 1.471 | 0.135", "1.90 | 3.12 | 2.531 | 0.594", "2.39 | 3.92 | 3.896 | 1.396", "2.91 | 4.77 | 5.630 | 2.595"]}, "host_crystal": {"primitive_cell_Å": ["5.1136 0.0000 -0.0068", "0.0000 5.1816 0.0000", "-0.8647 0.0000 5.2237"], "supercell_matrix": [[-1, 2, -1], [1, 2, 1], [2, -1, -1]], "nearest_image_Å": 12.4, "means_over_directions_in_r²SCAN": {"optical_permittivity": 4.55, "static_permittivity": 17.6, "mean_longitudinal_optical_phonon_meV": 83}, "masses_of_one_band_and_valley_in_HSE06": {"electron": {"density_of_states": 1.6, "harmonic_mean": 1.3}, "hole": {"density_of_states": 3.1, "harmonic_mean": 2.7}}}, "notes_on_the_results": {"notes_with_values_in_HSE06_unless_they_name_another_method": ["In the search for starts this pair at -2 lay above its separated parts at every Fermi level, so there it isn't bound, and would last only while they can't move."]}, "run_times": ["HSE06 relaxation and search for lower electronic states in our DFT code, 3 runs (144 atoms): 31 to 47 s each on one H100.", "HSE06 in our DFT code: both charges' relaxations, the points of both curves, and the searches for lower electronic states (144 atoms): 277 s on one H100.", "HSE06 relaxation of the perfect supercell, and band edges in the primitive cell, in our DFT code (144 atoms): 19 s on one H200.", "HSE06 electron–phonon couplings with the band edges in our DFT code (144 atoms): 189 s on one H100.", "DD-r²SCAN in our DFT code: both charges' relaxations, the points of both curves, and the searches for lower electronic states (144 atoms): 363 s on one H100.", "DD-r²SCAN relaxation of the perfect supercell, and band edges in the primitive cell, in our DFT code (144 atoms): 17 s on one H200.", "HISS in our DFT code: both charges' relaxations, the points of both curves, and the searches for lower electronic states (144 atoms): 401 s on one H100.", "HISS relaxation of the perfect supercell, and band edges in the primitive cell, in our DFT code (144 atoms): 49 s on one H200.", "r²SCAN in our DFT code: both charges' relaxations, the points of both curves, and the searches for lower electronic states (144 atoms): 1,436 s on 32 vCPUs (AMD EPYC 9755).", "r²SCAN relaxation of the perfect supercell, and band edges in the primitive cell, in our DFT code (144 atoms): 20 s on 32 vCPUs (AMD EPYC)."]}